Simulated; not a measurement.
{"formula": "LiBaF3", "space_group": "Pm-3m", "property": "relaxed structure and ground state", "method": {"name": "HSEsol", "program": "dft", "in_general": "The crystal is relaxed with density functional theory in a plane-wave PAW code, using HSEsol, a hybrid of PBEsol with a quarter of exact exchange at short range, with spin. DFT starts from a learned potential's guess (PET-MAD or PET-OMat) where that lies near the starting structure, and from the starting structure too where the guess goes far. A few collinear magnetic orders are tried wherever a moment survives, and the relaxation keeps the starting symmetry unless such an order lowers it. All this is at 0 K, for perfectly ordered crystals, without zero-point energy, spin–orbit coupling, a Hubbard U or long-range dispersion forces. Here r²SCAN relaxes each crystal first and searches its magnetic orders. HSEsol then relaxes it again on a coarser k-mesh, and its energy is corrected to the usual mesh by the change that r²SCAN shows between the two. In HSE06, where we tested it, that leaves an error of about 2 meV per atom in an insulator, and up to 20 in a metal. Where both functionals give a crystal no moments and a gap of over 0.15 eV, and r²SCAN shows that the coarser mesh displaces its structure, that is corrected in the same way.", "caveats": ["HSEsol keeps HSE06's screening length, which HSE06's authors chose partly by its agreement with 13 solids' measured band gaps, and this crystal may have been among them."]}, "values": {"volume_Å3_per_atom": 12.23, "density_g_per_cm3": 5.47, "formation_energy_eV_per_atom": -3.682, "band_gap_eV": 8.68, "least_direct_gap_eV": 8.68, "magnetic_order": "none"}, "structure": {"cell": {"a": 3.939}, "sites": [["Li", "1a", 0, 0, 0], ["Ba", "1b", 0.5, 0.5, 0.5], ["F", "3d", 0.5, 0, 0]], "relaxed_in": "HSEsol", "starting_structure": "a calculated one from the Materials Project", "before_relaxation": {"space_group": "Pm-3m", "cell": {"a": 3.989}, "sites": [["Li", "1a", 0, 0, 0], ["Ba", "1b", 0.5, 0.5, 0.5], ["F", "3d", 0.5, 0, 0]]}}, "notes_on_the_results": {"notes": ["Relaxed LiBaF₃: space group Pm-3m, 5 atoms in the primitive cell, 12.23 Å³ per atom, 5.47 g/cm³", "Neighbours: Li has 6 F at 1.97 Å [LiF₆ octahedron]. Ba has 12 F at 2.79 Å [BaF₁₂ cuboctahedron]. F has 2 Li at 1.97 Å (180° apart) and 4 Ba at 2.79 Å. The shortest Li–Ba distance is 3.41 Å, Li–Li 3.94 Å and Ba–Ba 3.94 Å.", "Formation energy: −3.682 eV per atom, from bcc Li (space group Im-3m), bcc Ba (space group Im-3m) and F₂ molecules.", "Magnetism: no moments.", "r²SCAN had relaxed the crystal to 12.62 Å³ per atom.", "Band gap (HSEsol): 8.68 eV, direct, at Γ. On this structure r²SCAN's gap is 7.45 eV, and direct."]}, "run_times": {"this_calculation": ["r²SCAN single point, 4 runs (5 atoms): from 3 s (128 k-points, spin-polarised) to 3 s (54 k-points) on 4 vCPUs (AMD EPYC), summing to 12 s.", "r²SCAN relaxation (5 atoms, 128 k-points, 5 steps): 3 s on 4 vCPUs (AMD EPYC).", "HSEsol relaxation (5 atoms, 54 k-points, 4 steps): 9 s on 16 vCPUs (AMD EPYC).", "r²SCAN single point with band energies, 2 runs (5 atoms, 128 k-points): 3 s (bands at 44 k-points) and 3 s (bands at 2 k-points) on 4 vCPUs (AMD EPYC).", "HSEsol single point with band energies (5 atoms, 5×5×5 k-mesh, bands at 1 k-point): 22 s on 16 vCPUs (AMD EPYC).", "Together these used 9.7 vCPU-minutes."]}}